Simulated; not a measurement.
{"formula": "VCrB4", "space_group": "I-4m2", "property": "magnetic ground state among collinear orders", "method": {"name": "r²SCAN", "program": "dft", "known_error": "On metals of V to Ni other than oxides and halides in our tests, it told rightly whether a magnet has a net moment or is an antiferromagnet in 82 of 96, made strong magnets' net moments 14% too large on average, and gave moments to 13 of 22 that have no magnetic order. Its competing phases and elements may have used any of our builds. Put on one zero, their energies agreed within 0.13 meV per atom in nine of ten, but about one magnetic run in fifty ended in another state."}, "notes": ["The moments are spins alone, and a site's is that within a sphere whose radius is about 0.4 of its atom's shortest bond.", "r²SCAN puts the magnetic metals Cr, Fe and Co too low in energy beside many of their compounds, so one that has been made can seem unstable, most of all where that element is among its competing phases.", "Plain r²SCAN's moments in the antiferromagnetic metals that we tested were about right where the measured ones are large, but 1 to 2 μB too high where those are about 2 μB or less. Plain r²SCAN also gives moments, small or large, to many metals that have no magnetic order."], "caution": "Some of these results are doubtful; see the notes after them.", "structure": {"cell": {"a": 3.005, "c": 10.32}, "sites": [["V", "2a", 0, 0, 0], ["Cr", "2c", 0, 0.5, 0.25], ["B", "4e", 0, 0, 0.4165], ["B", "4f", 0, 0.5, 0.6674]], "relaxed_in": "r²SCAN", "starting_structure": "a calculated one from the Alexandria database"}, "values": {"magnetic_order": "antiferromagnetic", "kind_of_order_is_decided_in_this_method": false, "net_moment_μB_per_formula_unit": 0.0, "site_moments_μB": {"V": [0.38, -0.38, 0.0], "Cr": [1.94, -1.94]}, "list_of_orders": [{"order": "the ground state's order (spins opposed in none of the Cr–Cr pairs at 3.00 Å and half at 5.59 Å)", "energy_meV_per_magnetic_atom": -3.5}, {"order": "spins opposed in none of the Cr–Cr pairs at 3.00 Å and all at 5.59 Å", "energy_meV_per_magnetic_atom": -0.6}, {"order": "parallel spins", "energy_meV_per_magnetic_atom": 0}, {"order": "spins opposed in 1/4 of the Cr–Cr pairs at 3.00 Å and 3/4 at 5.59 Å", "energy_meV_per_magnetic_atom": 15.7}, {"order": "spins opposed in all of the Cr–Cr pairs at 3.00 Å and half at 5.59 Å", "energy_meV_per_magnetic_atom": 105}]}, "ground_state": {"method": "r²SCAN", "program": "dft", "energy_above_hull_meV_per_atom": 16}, "notes_on_the_results": {"notes": ["By their coarse meshes of k-points, the list's energies can be several meV off.", "Another structure of this formula, one from the Materials Project in space group P6/mmm, lies 16 meV per atom below the crystal.", "The magnetic order is undecided, since the lowest states are too close to rank with confidence. One of them has a net moment of 2.4 μB per formula unit, and the values are for another. Spins are parallel out to 4.25 Å, and opposed in half of the Cr–Cr pairs at 5.58 Å and in none at 6.01 Å. The spins form (001) layers 5.2 Å apart, two up and two down.", "This is the lowest state found from 14 collinear starts. The list's distances and energies, per Cr, are from rougher runs with fewer k-points, on the structure relaxed from parallel spins. With the two compared states relaxed and with the full k-points, this state lies 0.7 meV per Cr below parallel spins. The list leaves out further states, from +23 up.", "In its magnetic order, a distortion shifts atoms by up to 0.01 Å, which is averaged out in the structure that is given."]}}